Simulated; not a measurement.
{"capacitor": "A film of polar (Pca2₁) Hf₀.₅Zr₀.₅O₂ (111), 6 cation planes thick, at the polar bulk's lattice, between Ag(111) electrodes", "model": "It's a periodic stack at 0 K, which starts as one domain with abrupt, coherent interfaces, though the search may move their outermost anions. One slab of the electrode joins the film's top to the next image's bottom, which shorts the capacitor. The cell's area is 45.3 Å², each plane has 4 of the film's cations, and the electrodes are strained onto it. The alloy is one ordered arrangement, with the same composition in every layer, so its gap can differ from a random alloy's. Unless a change is named, the film starts stoichiometric, with each face ending in a whole plane of O, one for each outermost cation. Its polar axis is at about 55° to its normal. Polarisation is counted from the cubic fluorite's, with every O kept between its two planes of cations.", "method": "Plane-wave PAW DFT in VASP 6.6.1 at 520 eV, with 4 irreducible k-points, Gaussian smearing of 0.15 eV and no spin. For each face the learned potential PET-MAD proposed structures, from a basin-hopping search of the registry and the outermost atoms' places, at one orientation of the electrode. Where it found several low ones, they were ranked by three DFT steps each, in a film of 4 cation planes whose middle was held as in the bulk. The whole stack's atoms and its third cell vector were then relaxed in r²SCAN+rVV10, with PET-MAD proposing the steps. Every other method is a single point on that structure. A barrier is the distance from the Fermi level to the film's band edge, extrapolated to its outermost cations along the straight line of the electrostatic potential at its middle's atoms, whose slope is the field. In a polar (001) fluorite that line is fitted with a tail from each face, which falls to 31% a plane, so its field is the one that the middle would have without the faces' distortions. r²SCAN+rVV10's edges are those of a crystal that repeats the film's middle, on a Γ-centred mesh and without spin–orbit coupling. Each other method's edges are those, moved by its difference from r²SCAN+rVV10 in the bulk. r²SCAN+rVV10, PBEsol, LDA and RPBE, whose gaps are too small, are each self-consistent in the whole stack, as is TASK, whose gap is wider. The values with HSE06's edges keep r²SCAN+rVV10's potential and Fermi level in the stack. The polarisation is the Berry phase of the crystal that repeats the middle, and the displacement field adds the electrons' response to the film's field, by PBEsol's optical permittivity. A layer's offset is null where it lacks a fifth or more of the bulk's anions. A contact is a pair within 1.2 times the sum of its covalent radii, and isn't a bond where anions lie between two metals.", "known_errors": "These ideal interfaces miss our marks against measured ones, which are rough, oxidised and full of defects. Our 52 barriers with HSE06's edges are a mean of 0.6 eV (28%) off, counting three that we couldn't calculate as wholly wrong, and their changes between electrodes 0.47 eV (94%), with 71% of signs right. In GaN the Fermi level always came out too near the valence band, by up to 1.2 eV. In our own tests, HSE06 in the whole stack differed from its edges alone by a mean of 0.15 eV, and by up to 0.7 (25%). An electrode twice as thick moved two stacks' barriers by up to 0.07 eV (3%), and Quantum ESPRESSO matched VASP's PBEsol barriers to a mean of 0.01 eV (under 1%). The barriers' changes on switching also miss our mark. Eight are a mean of 0.7 eV (130%) from measured ones, which is worse than guessing no change. SrRuO₃'s screening length on BaTiO₃ is 2.1 and 3.4 times two measured ones. An electrode twice as thick moved two stacks' changes by 0.05 eV (14 and 10%). Faces of nearly the same energy can have very different barriers, and the search can miss a lower one. Between HfO₂, Hf₀.₅Zr₀.₅O₂ and ZrO₂ on one electrode, beyond the usual shift between those films, 30% of the barriers differed by over 0.25 eV (14% of their mean), and the worst by 2.5 eV, which can reverse the change on switching. So such a difference may come from the face that was found, and not from the film or electrode.", "numerical_checks": "The relaxation took 12 DFT points, and left a largest force of 0.029 eV/Å. A single point with spin ended with no moment over 0.05 µB. A finer k-mesh moves PBEsol's barriers by up to 0.006 eV (0.1% of its gap), and the voltage across the film from -0.650 to -0.647 V (by 1%).", "doubts": ["The electrode is strained by up to 6.6%.", "Some of these results are doubtful; see the notes after them."], "the_film's_bulk": {"lattice": "stress-free", "atoms_in_its_cell": 12, "that_cell's_r²SCAN+rVV10_edges_A": [5.245, 5.035, 5.057], "angles_deg": [90.0, 90.0, 90.0], "gaps_eV": {"r²SCAN+rVV10": 4.59, "PBEsol": 4.03, "LDA": 3.97, "RPBE": 4.14, "TASK": 5.33, "HSE06": 5.75}, "the_polar_phase's_r²SCAN+rVV10_polarisation_across_the_film_uC_per_cm2": 31.9, "its_PBEsol_optical_permittivity": 5.31}, "the_electrodes": {"crystal": "fcc Ag", "face": "Ag(111)", "r²SCAN+rVV10_bulk_a_b_c_A": [4.084, 4.084, 4.084], "principal_strains_to_fit_the_film_percent": [-4.1, -6.6], "atomic_planes": 5, "atoms_in_its_first_plane": {"Ag": 7}}, "on_switching": {"about": "The downward state is the upward one inverted. Each polarity has its own lowest interfaces, so these include any change in their bonding or registry, which a real electrode may not follow. The effective screening length is ε₀ times the barrier's change over the displacement field's, and is negative where that bonding outweighs the imperfect screening.", "either_electrode": {"electron_barrier_with_the_polarisation_pointing_away_less_towards_it_eV": {"r²SCAN+rVV10": 0.68, "PBEsol": 0.65, "LDA": 0.65, "RPBE": 0.64, "TASK": 0.77, "the_methods_agree_in_sign": "yes", "PBEsol_on_a_finer_k-mesh": 0.65}, "r²SCAN+rVV10_effective_screening_length_A": 0.135}}, "polarised_upwards": {"outcome": "It stays polar, with 77% of the bulk's polarisation across its middle.", "between_the_outermost_cation_planes_A": 14.75, "barriers_at_the_bottom_and_top_eV": {"HSE06's edges on r²SCAN+rVV10's line-up": {"for_electrons": [2.07, 1.39], "for_holes": [3.67, 4.35]}, "r²SCAN+rVV10": {"for_electrons": [1.65, 0.97], "for_holes": [2.93, 3.61]}, "PBEsol": {"for_electrons": [1.48, 0.83], "for_holes": [2.54, 3.19]}, "LDA": {"for_electrons": [1.43, 0.78], "for_holes": [2.54, 3.19]}, "RPBE": {"for_electrons": [1.48, 0.84], "for_holes": [2.65, 3.29]}, "TASK": {"for_electrons": [1.9, 1.13], "for_holes": [3.41, 4.18]}, "PBEsol_on_a_finer_k-mesh": {"for_electrons": [1.47, 0.83], "for_holes": [2.55, 3.19]}}, "upward_field_in_the_film_MV_per_cm": {"r²SCAN+rVV10": -4.6, "PBEsol": -4.4, "LDA": -4.4, "RPBE": -4.3, "TASK": -5.2}, "r²SCAN+rVV10_in_the_middle": {"upward_polarisation_of_its_structure_at_no_field_uC_per_cm2": 24.5, "upward_displacement_field_uC_per_cm2": 22.3, "strain_across_the_film_percent": 0.1}, "r²SCAN+rVV10_cation_planes_from_the_bottom": {"height_A": [0.0, 2.94, 5.9, 8.85, 11.8, 14.75], "cations'_offset_above_their_layer's_anions_A": [0.12, 0.14, 0.14, 0.14, 0.14, 0.14], "that_offset_in_the_bulk_A": [0.17, 0.17, 0.17, 0.17, 0.17, 0.17], "states_at_the_Fermi_level_per_eV_and_cation": [0.017, 0.0011, 6e-05, 0.00015, 0.0029, 0.075], "cations'_mean_Bader_charge_e": [2.63, 2.67, 2.67, 2.67, 2.67, 2.6]}, "r²SCAN+rVV10_interfaces": {"bottom": {"outermost_cations_to_the_electrode's_first_plane_A": 3.49, "that_plane's_buckling_A": 1.56, "outermost_non-metals'_heights_beyond_those_cations_A": {"O": [0.69, 0.72, 0.79, 1.16]}, "contacts_from_the_film_to_the_electrode": [{"pair": "O–Ag", "per_nm2": 6.6, "shortest_and_mean_A": [2.19, 2.34]}, {"pair": "Zr–Ag", "per_nm2": 6.6, "shortest_and_mean_A": [3.34, 3.46]}, {"pair": "Hf–Ag", "per_nm2": 11.0, "shortest_and_mean_A": [3.5, 3.64]}], "Bader_charge_of_the_electrode's_nearer_half_e_per_nm2": 0.9, "outermost_non-metals'_mean_Bader_charges_e": {"O": -1.29}, "search": "PET-MAD relaxed 192 structures, and DFT tried 4. In J/m² over the chosen one they had 0.36, 0.37, 0.00, 0.38 in r²SCAN+rVV10, roughly, and -0.02, -0.00, 0.00, 0.00 on PET-MAD."}, "top": {"outermost_cations_to_the_electrode's_first_plane_A": 3.47, "that_plane's_buckling_A": 1.55, "outermost_non-metals'_heights_beyond_those_cations_A": {"O": [0.1, 0.62, 0.82, 0.89]}, "contacts_from_the_film_to_the_electrode": [{"pair": "O–Ag", "per_nm2": 2.2, "shortest_and_mean_A": [2.3, 2.3]}, {"pair": "Zr–Ag", "per_nm2": 4.4, "shortest_and_mean_A": [3.09, 3.46]}, {"pair": "Hf–Ag", "per_nm2": 6.6, "shortest_and_mean_A": [3.12, 3.22]}], "Bader_charge_of_the_electrode's_nearer_half_e_per_nm2": -0.54, "outermost_non-metals'_mean_Bader_charges_e": {"O": -1.32}, "search": "PET-MAD relaxed 192 structures, and DFT tried 4. In J/m² over the chosen one they had 0.00, 0.00, 0.01, 0.00 in r²SCAN+rVV10, roughly, and 0.00, 0.01, 0.01, 0.02 on PET-MAD."}}, "r²SCAN+rVV10_structure": {"formula": "O48Hf12Zr12Ag35", "cell_A": [[-3.486, 6.227, 0.0], [-7.27, 0.0, 0.0], [-4.672, 0.064, 32.298]], "only_these_atoms_are_printed": "those from 0.7 Å inside the outermost cations' planes to 3.7 Å outside", "atoms_x_y_z_A": "Ag -8.90 4.15 -3.41; Ag -4.29 3.30 -3.08; Ag -6.84 2.19 -2.88; Ag -2.43 1.26 -2.80; O -8.40 4.56 -1.16; O -1.62 1.61 -0.79; O -3.87 4.26 -0.72; O -6.12 1.23 -0.69; O -6.02 5.34 -0.14; Hf -0.56 0.02 -0.11; Zr -7.88 6.21 -0.05; Zr -5.65 3.25 0.06; Hf -2.16 3.33 0.10; O -3.97 2.03 0.55; O -5.54 5.54 14.07; Hf -7.16 4.27 14.53; Zr -3.71 4.42 14.72; Zr -1.58 1.31 14.81; O -9.10 3.55 14.85; Hf -5.31 1.42 14.95; O -7.15 0.15 15.38; O -5.44 3.55 15.58; O -3.40 1.31 15.64; Ag -6.60 3.00 17.49; Ag -1.97 2.12 17.77; Ag -4.60 1.11 17.97; Ag -7.22 0.22 18.10"}}, "notes_on_the_results": {"doubts": ["In this stack, the bottom electrode's planes 1, 2 and 3, counted from the film, rearranged, with atoms up to 0.6 Å (rms) from its crystal's sites.", "In this stack, the top electrode's planes 1, 2 and 3, counted from the film, rearranged, with atoms up to 0.6 Å (rms) from its crystal's sites."]}, "run_times": ["r²SCAN+rVV10 relaxation of the film's bulk crystal in VASP (12 atoms): 830 s on 32 vCPUs (AMD EPYC).", "r²SCAN+rVV10, PBEsol, LDA, RPBE, TASK band edges of the film's bulk crystal in VASP (12 atoms): 117 s on 32 vCPUs (AMD EPYC).", "HSE06 band edges of the film's bulk crystal in VASP (12 atoms): 3,415 s on 32 vCPUs (AMD EPYC).", "r²SCAN+rVV10 Berry phases and PBEsol optical permittivity of the film's bulk crystal in VASP (12 atoms): 938 s on 32 vCPUs (AMD EPYC).", "r²SCAN+rVV10 relaxation of an electrode's bulk crystal in VASP (4 atoms): 285 s on 16 vCPUs (AMD EPYC).", "search for an interface's structure with the learned potential PET-MAD, 2 runs (71 atoms): 490 to 513 s each on 32 vCPUs (AMD EPYC).", "first relaxation of a capacitor with the learned potential PET-MAD, 8 runs (83 to 107 atoms): 15 to 47 s each on 8 vCPUs (AMD EPYC, Intel Xeon).", "r²SCAN+rVV10 relaxation of a capacitor in VASP, with steps from PET-MAD, 10 runs (83 to 107 atoms): 1,044 to 5,784 s each on 32 vCPUs (AMD EPYC, Intel Xeon).", "r²SCAN+rVV10 single point of a capacitor in VASP, with Bader charges by critic2 (107 atoms): 1,525 s on 32 vCPUs (AMD EPYC).", "PBEsol, LDA, RPBE single points of a capacitor in VASP (107 atoms): 891 s on 32 vCPUs (AMD EPYC).", "PBEsol single point of a capacitor in VASP (107 atoms): 1,221 s on 32 vCPUs (Intel Xeon).", "r²SCAN+rVV10 single point of a capacitor with spin in VASP (107 atoms): 3,376 s on 32 vCPUs (AMD EPYC).", "TASK single point of a capacitor in VASP (107 atoms): 798 s on 32 vCPUs (AMD EPYC).", "r²SCAN+rVV10 band edges and Berry phase of a crystal that repeats the film's middle in VASP (12 atoms): 93 s on 32 vCPUs (AMD EPYC)."]}